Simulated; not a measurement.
{"formula": "Zr5HgIn4", "space_group": "P4/mmm", "property": "electric field gradients and quadrupole couplings", "method": {"name": "r²SCAN", "program": "dft", "known_error": "These runs use's own PAW data, which differ from the ground state's."}, "notes": ["The gradients are for atoms at rest. Vzz is the tensor's principal value of largest size. A coupling is the size of eQVzz/h, for the isotope's tabulated quadrupole moment Q (Stone, IAEA, INDC(NDS)-0833, 2021). A site's number counts its element's sites in the structure's order.", "Spin–orbit coupling is left out, which can move the gradients at and beside Hg and In. In our tests it moved some heavy elements' by next to nothing, and Bi's in Bi₂Se₃ by over half.", "We haven't compared a gradient at Hg with measurement, so the known error doesn't cover it."], "structure": {"cell": {"a": 3.142, "c": 22.053}, "sites": [["Zr", "1a", 0, 0, 0], ["Zr", "2g", 0, 0, 0.2022], ["Zr", "2g", 0, 0, 0.4023], ["Hg", "1d", 0.5, 0.5, 0.5], ["In", "2h", 0.5, 0.5, 0.101], ["In", "2h", 0.5, 0.5, 0.3024]], "relaxed_in": "r²SCAN", "starting_structure": "a calculated one from the Alexandria database"}, "values": {"sites": {"Zr1": {"Vzz_1e21_V_per_m2": 5.07, "asymmetry": 0.0, "isotope": "91Zr", "quadrupole_coupling_size_MHz": 21.6, "highest_NQR_line_MHz": 6.47}, "Zr2": {"Vzz_1e21_V_per_m2": 5.28, "asymmetry": 0.0, "isotope": "91Zr", "quadrupole_coupling_size_MHz": 22.4, "highest_NQR_line_MHz": 6.73}, "Zr3": {"Vzz_1e21_V_per_m2": 4.75, "asymmetry": 0.0, "isotope": "91Zr", "quadrupole_coupling_size_MHz": 20.2, "highest_NQR_line_MHz": 6.07}, "Hg": {"Vzz_1e21_V_per_m2": -30.4, "asymmetry": 0.0, "Vzz_axis": "along c", "isotope": "201Hg", "quadrupole_coupling_size_MHz": 284, "highest_NQR_line_MHz": 142}, "In1": {"Vzz_1e21_V_per_m2": -15.7, "asymmetry": 0.0, "isotope": "115In", "quadrupole_coupling_size_MHz": 292, "highest_NQR_line_MHz": 48.7}, "In2": {"Vzz_1e21_V_per_m2": -15.2, "asymmetry": 0.0, "isotope": "115In", "quadrupole_coupling_size_MHz": 284, "highest_NQR_line_MHz": 47.3}}}, "ground_state": {"method": "r²SCAN", "program": "dft", "energy_above_hull_meV_per_atom": 0, "magnetic_order": "none"}, "notes_on_the_results": {"notes": ["At Zr1, Zr2, Zr3, In1 and In2, a coarser mesh of k-points may change the gradient by up to a quarter, or by 0.04 × 10²¹ V/m² where it is small."]}, "run_times": {"this_property": ["r²SCAN single point with electric field gradients (10 atoms, 2,028 k-points): 62 s on 4 vCPUs (Intel Xeon).", "r²SCAN single point with electric field gradients on a coarser k-mesh as a check (10 atoms, 784 k-points): 46 s on 4 vCPUs (Intel Xeon).", "Together these used 7.2 vCPU-minutes."]}}